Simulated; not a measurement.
{"formula": "ZrCuSiP", "space_group": "P4/nmm", "property": "relaxed structure and formation energy", "method": {"name": "r²SCAN", "program": "dft", "known_error": "On compounds other than oxides and halides in our tests, it missed measured formation enthalpies by 0.06 eV per atom and volumes by 1.6% on average. Its competing phases and elements may have used any of our builds. Put on one zero, their energies agreed within 0.13 meV per atom in nine of ten, but about one magnetic run in fifty ended in another state."}, "notes": ["A learned potential took the relaxation's first steps, and DFT finished it. No distortion of lower symmetry was looked for, except any that an order of spins or orbitals brings, so the crystal may be unstable against one.", "The hull is built from a list of measured and predicted phases of these elements, in the same method. Most of those were relaxed by a learned potential and then loosely by DFT, which in a few left the potential's cell as it was.", "In our tests the cohesive energies of 22 transition metals missed by 0.4 eV per atom on average, and a compound carries its elements' errors in proportion.", "The states at the Fermi level are averaged over about 0.1 eV.", "Our list of phases has no other structure of this formula, so none was compared."], "values": {"formation_energy_eV_per_atom": -0.786, "energy_above_hull_meV_per_atom": 18, "cohesive_energy_eV_per_atom": 5.2, "band_gap_eV": 0.0, "states_at_fermi_level_per_eV_per_atom": 0.14, "unenhanced_sommerfeld_coefficient_mJ_per_K2_per_mol_of_atoms": 0.33, "density_g_per_cm3": 5.83, "volume_Å3_per_atom": 15.22, "magnetic_order": "none", "dimensions_of_bonding": 3, "is_polar": false, "nearest_neighbours_Å": {"Cu–P": 2.4, "Si–Si": 2.53, "Zr–P": 2.71}, "neighbours": {"Zr": "4 P at 2.71 Å, 4 Si at 2.82 Å, 4 Cu at 3.14 Å and 4 Zr at 3.58 Å", "Cu": "4 P at 2.40 Å, 4 Cu at 2.53 Å and 4 Zr at 3.14 Å [CuP₄ tetrahedron, angles 96 to 117°]", "Si": "4 Si at 2.53 Å and 4 Zr at 2.82 Å", "P": "4 Cu at 2.40 Å and 4 Zr at 2.71 Å"}, "lowest_mixture_of_other_formulas": [{"formula": "ZrP", "space_group": "P6_3/mmc", "share_of_atoms": 0.5, "formation_energy_eV_per_atom": -1.557, "structure_is_from": "the Materials Project"}, {"formula": "Cu4Si", "space_group": "P2_13", "share_of_atoms": 0.312, "formation_energy_eV_per_atom": -0.081, "structure_is_from": "our own calculations"}, {"formula": "Si", "share_of_atoms": 0.188}], "energy_above_that_mixture_meV_per_atom": 18}, "structure": {"origin_choice": 2, "cell": {"a": 3.578, "c": 9.511}, "sites": [["Zr", "2c", 0.25, 0.25, 0.2713], ["Cu", "2a", 0.75, 0.25, 0], ["Si", "2b", 0.75, 0.25, 0.5], ["P", "2c", 0.25, 0.25, 0.831]], "relaxed_in": "r²SCAN", "before_relaxation": {"source": "a calculated one from the Materials Project", "space_group": "P4/nmm", "origin_choice": 2, "cell": {"a": 3.593, "c": 9.526}, "sites": [["Zr", "2c", 0.25, 0.25, 0.2714], ["Cu", "2a", 0.75, 0.25, 0], ["Si", "2b", 0.75, 0.25, 0.5], ["P", "2c", 0.25, 0.25, 0.8282]]}}, "notes_on_the_results": {"notes": ["Through its 4 P, Zr shares edges with 4 Zr and 4 Cu, and corners with 4 Zr (Zr–P–Zr 138°) and 8 Cu. Through its 4 P, Cu shares edges with 4 Zr and 4 Cu, and corners with 8 Zr and 4 Cu (Cu–P–Cu 96°). That count leaves out Si.", "The formation energy is relative to ω-Zr (lower in r²SCAN than its usual form), fcc Cu, diamond Si and black P (measured enthalpies usually start from red P or else from white P, which lies higher).", "The relaxed crystal is itself among the listed phases, one from the Materials Project, and the Materials Project or the COD lists a sample in its space group.", "No lower state came from starting with parallel spins.", "Its electrons could fill whole bands, but these overlap the next by at least 0.72 eV."]}, "run_times": {"relaxation_and_ground_state": ["r²SCAN single point, 5 runs (8 atoms): from 11 s (256 k-points, light settings) to 19 s (726 k-points) on 4 vCPUs (AMD EPYC), summing to 73 s.", "r²SCAN relaxation (8 atoms, 324 k-points, 4 steps): 20 s on 4 vCPUs (AMD EPYC).", "r²SCAN single point with band energies, 3 runs (8 atoms, 384 k-points): from 13 s (bands at 21 k-points) to 21 s (bands at 178 k-points) on 4 vCPUs (AMD EPYC), summing to 49 s.", "r²SCAN single point with band energies (8 atoms, 384 k-points, bands at 548 k-points): 14 s on 16 vCPUs (AMD EPYC).", "Together these used 13 vCPU-minutes."]}}